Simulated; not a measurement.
{"series": "A film of a wurtzite-type crystal (0001), 8 cation planes thick, at the polar bulk's lattice, between VO₂-ended SrVO₃(001) electrodes", "what_changes": "the film", "about": "These values are gathered from the members' own records, and the series may have further members that aren't given here. A pair of members is compared in the methods that have both. The methods disagree on it if two put it in opposite orders, each by more than any stated margin, and it's otherwise too close to tell if one is within that margin. Signs are counted likewise. A percentage is null where the mean size is within the margin. Agreement between methods doesn't show that they're right.", "quantities": [{"quantity": "the electron barrier at the top electrode, with the polarisation pointing towards it, with HSE06's band edges, in eV", "methods_and_checks": ["Each is a shorted, periodic stack at 0 K, relaxed in r²SCAN+rVV10 in VASP from one domain, with interfaces that the learned potential PET-MAD proposed. The other methods are single points on that structure. The electrodes are strained onto the film, by amounts and in cells that can differ between members. An alloy is one ordered arrangement. A stack with an electrode of pure Fe, Co or Ni has collinear spin, and any other has no spin, even if it's magnetic. A barrier is the distance from the Fermi level to the film's band edge, extrapolated to its outermost cations along the straight line of the electrostatic potential at its middle's atoms, whose slope is the field. In a polar (001) fluorite that line is fitted with a tail from each face, which falls to 31% a plane, so its field is the one that the middle would have without the faces' distortions. The values with HSE06's edges are r²SCAN+rVV10's, moved by HSE06's shift of the edge in the film's bulk, so for one bulk their changes are r²SCAN+rVV10's own. These ideal interfaces miss our marks against measured ones, which are rough, oxidised and full of defects. Our 52 barriers with HSE06's edges are a mean of 0.6 eV (28%) off, counting three that we couldn't calculate as wholly wrong, and their changes between electrodes 0.47 eV (94%), with 71% of signs right. In GaN the Fermi level always came out too near the valence band, by up to 1.2 eV. In our own tests, HSE06 in the whole stack differed from its edges alone by a mean of 0.15 eV, and by up to 0.7 (25%). An electrode twice as thick moved two stacks' barriers by up to 0.07 eV (3%), and Quantum ESPRESSO matched VASP's PBEsol barriers to a mean of 0.01 eV (under 1%). Faces of nearly the same energy can have very different barriers, and the search can miss a lower one. Between HfO₂, Hf₀.₅Zr₀.₅O₂ and ZrO₂ on one electrode, beyond the usual shift between those films, 30% of the barriers differed by over 0.25 eV (14% of their mean), and the worst by 2.5 eV, which can reverse the change on switching. So such a difference may come from the face that was found, and not from the film or electrode."], "members": [{"member": "AlN", "note": "Its cell has 75 Å², with an electrode strained by up to 3%. It has doubts on a distorted electrode and spin.", "HSE06's edges on r²SCAN+rVV10's line-up": 1.92}, {"member": "GaN", "note": "Its cell has 44 Å², with an electrode strained by up to 2%. It has doubts on a distorted electrode, spin and carriers that may spill into the film in r²SCAN+rVV10.", "HSE06's edges on r²SCAN+rVV10's line-up": 0.26}]}, {"quantity": "the electron barrier at the top electrode, with the polarisation pointing towards it, in eV", "methods_and_checks": ["Each is a shorted, periodic stack at 0 K, relaxed in r²SCAN+rVV10 in VASP from one domain, with interfaces that the learned potential PET-MAD proposed. The other methods are single points on that structure. The electrodes are strained onto the film, by amounts and in cells that can differ between members. An alloy is one ordered arrangement. A stack with an electrode of pure Fe, Co or Ni has collinear spin, and any other has no spin, even if it's magnetic. A barrier is the distance from the Fermi level to the film's band edge, extrapolated to its outermost cations along the straight line of the electrostatic potential at its middle's atoms, whose slope is the field. In a polar (001) fluorite that line is fitted with a tail from each face, which falls to 31% a plane, so its field is the one that the middle would have without the faces' distortions. These ideal interfaces miss our marks against measured ones, which are rough, oxidised and full of defects. Our 52 barriers with HSE06's edges are a mean of 0.6 eV (28%) off, counting three that we couldn't calculate as wholly wrong, and their changes between electrodes 0.47 eV (94%), with 71% of signs right. In GaN the Fermi level always came out too near the valence band, by up to 1.2 eV. In our own tests, HSE06 in the whole stack differed from its edges alone by a mean of 0.15 eV, and by up to 0.7 (25%). An electrode twice as thick moved two stacks' barriers by up to 0.07 eV (3%), and Quantum ESPRESSO matched VASP's PBEsol barriers to a mean of 0.01 eV (under 1%). Faces of nearly the same energy can have very different barriers, and the search can miss a lower one. Between HfO₂, Hf₀.₅Zr₀.₅O₂ and ZrO₂ on one electrode, beyond the usual shift between those films, 30% of the barriers differed by over 0.25 eV (14% of their mean), and the worst by 2.5 eV, which can reverse the change on switching. So such a difference may come from the face that was found, and not from the film or electrode."], "members": [{"member": "AlN", "note": "Its cell has 75 Å², with an electrode strained by up to 3%. It has doubts on a distorted electrode and spin.", "r²SCAN+rVV10": 1.82, "PBEsol": 1.42, "LDA": 1.55, "RPBE": 1.48}, {"member": "GaN", "note": "Its cell has 44 Å², with an electrode strained by up to 2%. It has doubts on a distorted electrode, spin and carriers that may spill into the film in r²SCAN+rVV10.", "r²SCAN+rVV10": -0.11, "PBEsol": -0.26, "LDA": -0.19, "RPBE": -0.21}], "agreement": {"margin": 0.05, "all methods": {"on_each_member's_sign": {"agree": 2, "disagree": 0}, "on_each_pair's_order": {"agree": 1, "disagree": 0}}, "PBEsol against r²SCAN+rVV10": {"on_each_member's_sign": {"agree": 2, "disagree": 0}, "on_each_pair's_order": {"agree": 1, "disagree": 0}, "mean_difference": -0.275, "mean_absolute_difference_as_percent_of_the_mean_size": 28.5, "mean_absolute_difference_in_changes_between_members_as_percent_of_their_mean_size": 13.0}, "LDA against r²SCAN+rVV10": {"on_each_member's_sign": {"agree": 2, "disagree": 0}, "on_each_pair's_order": {"agree": 1, "disagree": 0}, "mean_difference": -0.175, "mean_absolute_difference_as_percent_of_the_mean_size": 18.1, "mean_absolute_difference_in_changes_between_members_as_percent_of_their_mean_size": 9.8}, "RPBE against r²SCAN+rVV10": {"on_each_member's_sign": {"agree": 2, "disagree": 0}, "on_each_pair's_order": {"agree": 1, "disagree": 0}, "mean_difference": -0.22, "mean_absolute_difference_as_percent_of_the_mean_size": 22.8, "mean_absolute_difference_in_changes_between_members_as_percent_of_their_mean_size": 12.4}}}, {"quantity": "the electron barrier at the top electrode, with the polarisation pointing away from it, with HSE06's band edges, in eV", "methods_and_checks": ["Each is a shorted, periodic stack at 0 K, relaxed in r²SCAN+rVV10 in VASP from one domain, with interfaces that the learned potential PET-MAD proposed. The other methods are single points on that structure. The electrodes are strained onto the film, by amounts and in cells that can differ between members. An alloy is one ordered arrangement. A stack with an electrode of pure Fe, Co or Ni has collinear spin, and any other has no spin, even if it's magnetic. A barrier is the distance from the Fermi level to the film's band edge, extrapolated to its outermost cations along the straight line of the electrostatic potential at its middle's atoms, whose slope is the field. In a polar (001) fluorite that line is fitted with a tail from each face, which falls to 31% a plane, so its field is the one that the middle would have without the faces' distortions. The values with HSE06's edges are r²SCAN+rVV10's, moved by HSE06's shift of the edge in the film's bulk, so for one bulk their changes are r²SCAN+rVV10's own. These ideal interfaces miss our marks against measured ones, which are rough, oxidised and full of defects. Our 52 barriers with HSE06's edges are a mean of 0.6 eV (28%) off, counting three that we couldn't calculate as wholly wrong, and their changes between electrodes 0.47 eV (94%), with 71% of signs right. In GaN the Fermi level always came out too near the valence band, by up to 1.2 eV. In our own tests, HSE06 in the whole stack differed from its edges alone by a mean of 0.15 eV, and by up to 0.7 (25%). An electrode twice as thick moved two stacks' barriers by up to 0.07 eV (3%), and Quantum ESPRESSO matched VASP's PBEsol barriers to a mean of 0.01 eV (under 1%). Faces of nearly the same energy can have very different barriers, and the search can miss a lower one. Between HfO₂, Hf₀.₅Zr₀.₅O₂ and ZrO₂ on one electrode, beyond the usual shift between those films, 30% of the barriers differed by over 0.25 eV (14% of their mean), and the worst by 2.5 eV, which can reverse the change on switching. So such a difference may come from the face that was found, and not from the film or electrode."], "members": [{"member": "AlN", "note": "Its cell has 75 Å², with an electrode strained by up to 3%. It has doubts on a distorted electrode and spin.", "HSE06's edges on r²SCAN+rVV10's line-up": 3.54}, {"member": "GaN", "note": "Its cell has 44 Å², with an electrode strained by up to 2%. It has doubts on a distorted electrode, spin and carriers that may spill into the film in r²SCAN+rVV10.", "HSE06's edges on r²SCAN+rVV10's line-up": 1.84}]}, {"quantity": "the electron barrier at the top electrode, with the polarisation pointing away from it, in eV", "methods_and_checks": ["Each is a shorted, periodic stack at 0 K, relaxed in r²SCAN+rVV10 in VASP from one domain, with interfaces that the learned potential PET-MAD proposed. The other methods are single points on that structure. The electrodes are strained onto the film, by amounts and in cells that can differ between members. An alloy is one ordered arrangement. A stack with an electrode of pure Fe, Co or Ni has collinear spin, and any other has no spin, even if it's magnetic. A barrier is the distance from the Fermi level to the film's band edge, extrapolated to its outermost cations along the straight line of the electrostatic potential at its middle's atoms, whose slope is the field. In a polar (001) fluorite that line is fitted with a tail from each face, which falls to 31% a plane, so its field is the one that the middle would have without the faces' distortions. These ideal interfaces miss our marks against measured ones, which are rough, oxidised and full of defects. Our 52 barriers with HSE06's edges are a mean of 0.6 eV (28%) off, counting three that we couldn't calculate as wholly wrong, and their changes between electrodes 0.47 eV (94%), with 71% of signs right. In GaN the Fermi level always came out too near the valence band, by up to 1.2 eV. In our own tests, HSE06 in the whole stack differed from its edges alone by a mean of 0.15 eV, and by up to 0.7 (25%). An electrode twice as thick moved two stacks' barriers by up to 0.07 eV (3%), and Quantum ESPRESSO matched VASP's PBEsol barriers to a mean of 0.01 eV (under 1%). Faces of nearly the same energy can have very different barriers, and the search can miss a lower one. Between HfO₂, Hf₀.₅Zr₀.₅O₂ and ZrO₂ on one electrode, beyond the usual shift between those films, 30% of the barriers differed by over 0.25 eV (14% of their mean), and the worst by 2.5 eV, which can reverse the change on switching. So such a difference may come from the face that was found, and not from the film or electrode."], "members": [{"member": "AlN", "note": "Its cell has 75 Å², with an electrode strained by up to 3%. It has doubts on a distorted electrode and spin.", "r²SCAN+rVV10": 3.44, "PBEsol": 2.94, "LDA": 3.08, "RPBE": 3.04}, {"member": "GaN", "note": "Its cell has 44 Å², with an electrode strained by up to 2%. It has doubts on a distorted electrode, spin and carriers that may spill into the film in r²SCAN+rVV10.", "r²SCAN+rVV10": 1.47, "PBEsol": 1.21, "LDA": 1.28, "RPBE": 1.28}], "agreement": {"margin": 0.05, "all methods": {"on_each_member's_sign": {"agree": 2, "disagree": 0}, "on_each_pair's_order": {"agree": 1, "disagree": 0}}, "PBEsol against r²SCAN+rVV10": {"on_each_member's_sign": {"agree": 2, "disagree": 0}, "on_each_pair's_order": {"agree": 1, "disagree": 0}, "mean_difference": -0.38, "mean_absolute_difference_as_percent_of_the_mean_size": 15.5, "mean_absolute_difference_in_changes_between_members_as_percent_of_their_mean_size": 12.2}, "LDA against r²SCAN+rVV10": {"on_each_member's_sign": {"agree": 2, "disagree": 0}, "on_each_pair's_order": {"agree": 1, "disagree": 0}, "mean_difference": -0.275, "mean_absolute_difference_as_percent_of_the_mean_size": 11.2, "mean_absolute_difference_in_changes_between_members_as_percent_of_their_mean_size": 8.6}, "RPBE against r²SCAN+rVV10": {"on_each_member's_sign": {"agree": 2, "disagree": 0}, "on_each_pair's_order": {"agree": 1, "disagree": 0}, "mean_difference": -0.295, "mean_absolute_difference_as_percent_of_the_mean_size": 12.0, "mean_absolute_difference_in_changes_between_members_as_percent_of_their_mean_size": 10.7}}}, {"quantity": "the upward polarisation in the film's middle, as a share of the bulk's at the same strain, after relaxing from the upward state", "methods_and_checks": ["Each is a shorted, periodic stack at 0 K, relaxed in r²SCAN+rVV10 in VASP from one domain, with interfaces that the learned potential PET-MAD proposed. The other methods are single points on that structure. The electrodes are strained onto the film, by amounts and in cells that can differ between members. An alloy is one ordered arrangement. A stack with an electrode of pure Fe, Co or Ni has collinear spin, and any other has no spin, even if it's magnetic. The barriers' changes on switching also miss our mark. Eight are a mean of 0.7 eV (130%) from measured ones, which is worse than guessing no change. SrRuO₃'s screening length on BaTiO₃ is 2.1 and 3.4 times two measured ones. An electrode twice as thick moved two stacks' changes by 0.05 eV (14 and 10%). Faces of nearly the same energy can have very different barriers, and the search can miss a lower one. Between HfO₂, Hf₀.₅Zr₀.₅O₂ and ZrO₂ on one electrode, beyond the usual shift between those films, 30% of the barriers differed by over 0.25 eV (14% of their mean), and the worst by 2.5 eV, which can reverse the change on switching. So such a difference may come from the face that was found, and not from the film or electrode."], "members": [{"member": "AlN", "note": "Its cell has 75 Å², with an electrode strained by up to 3%. It has doubts on a distorted electrode and spin.", "r²SCAN+rVV10": 0.96}, {"member": "GaN", "note": "Its cell has 44 Å², with an electrode strained by up to 2%. It has doubts on a distorted electrode, spin and carriers that may spill into the film in r²SCAN+rVV10.", "r²SCAN+rVV10": 0.97}]}, {"quantity": "the top electrode's electron barrier with the polarisation pointing away from it, less that with it pointing towards it, in eV", "methods_and_checks": ["Each is a shorted, periodic stack at 0 K, relaxed in r²SCAN+rVV10 in VASP from one domain, with interfaces that the learned potential PET-MAD proposed. The other methods are single points on that structure. The electrodes are strained onto the film, by amounts and in cells that can differ between members. An alloy is one ordered arrangement. A stack with an electrode of pure Fe, Co or Ni has collinear spin, and any other has no spin, even if it's magnetic. A barrier is the distance from the Fermi level to the film's band edge, extrapolated to its outermost cations along the straight line of the electrostatic potential at its middle's atoms, whose slope is the field. In a polar (001) fluorite that line is fitted with a tail from each face, which falls to 31% a plane, so its field is the one that the middle would have without the faces' distortions. A cubic electrode on a perovskite starts from one registry in both polarities, and otherwise each polarity has its own lowest interfaces. A change in their bonding can outweigh the imperfect screening, and reverse the sign. The barriers' changes on switching also miss our mark. Eight are a mean of 0.7 eV (130%) from measured ones, which is worse than guessing no change. SrRuO₃'s screening length on BaTiO₃ is 2.1 and 3.4 times two measured ones. An electrode twice as thick moved two stacks' changes by 0.05 eV (14 and 10%). Faces of nearly the same energy can have very different barriers, and the search can miss a lower one. Between HfO₂, Hf₀.₅Zr₀.₅O₂ and ZrO₂ on one electrode, beyond the usual shift between those films, 30% of the barriers differed by over 0.25 eV (14% of their mean), and the worst by 2.5 eV, which can reverse the change on switching. So such a difference may come from the face that was found, and not from the film or electrode."], "members": [{"member": "AlN", "note": "Its cell has 75 Å², with an electrode strained by up to 3%. It has doubts on a distorted electrode and spin.", "r²SCAN+rVV10": 1.62, "PBEsol": 1.51, "LDA": 1.53, "RPBE": 1.56}, {"member": "GaN", "note": "Its cell has 44 Å², with an electrode strained by up to 2%. It has doubts on a distorted electrode, spin and carriers that may spill into the film in r²SCAN+rVV10.", "r²SCAN+rVV10": 1.58, "PBEsol": 1.46, "LDA": 1.47, "RPBE": 1.49}], "agreement": {"margin": 0.05, "all methods": {"on_each_member's_sign": {"agree": 2, "disagree": 0}, "on_each_pair's_order": {"agree": 0, "disagree": 0, "too_close_to_tell": 1}}, "PBEsol against r²SCAN+rVV10": {"on_each_member's_sign": {"agree": 2, "disagree": 0}, "on_each_pair's_order": {"agree": 0, "disagree": 0, "too_close_to_tell": 1}, "mean_difference": -0.115, "mean_absolute_difference_as_percent_of_the_mean_size": 7.2, "mean_absolute_difference_in_changes_between_members_as_percent_of_their_mean_size": null}, "LDA against r²SCAN+rVV10": {"on_each_member's_sign": {"agree": 2, "disagree": 0}, "on_each_pair's_order": {"agree": 0, "disagree": 0, "too_close_to_tell": 1}, "mean_difference": -0.1, "mean_absolute_difference_as_percent_of_the_mean_size": 6.3, "mean_absolute_difference_in_changes_between_members_as_percent_of_their_mean_size": null}, "RPBE against r²SCAN+rVV10": {"on_each_member's_sign": {"agree": 2, "disagree": 0}, "on_each_pair's_order": {"agree": 0, "disagree": 0, "too_close_to_tell": 1}, "mean_difference": -0.075, "mean_absolute_difference_as_percent_of_the_mean_size": 4.7, "mean_absolute_difference_in_changes_between_members_as_percent_of_their_mean_size": null}}}, {"quantity": "the top electrode's effective screening length, in Å", "methods_and_checks": ["Each is a shorted, periodic stack at 0 K, relaxed in r²SCAN+rVV10 in VASP from one domain, with interfaces that the learned potential PET-MAD proposed. The other methods are single points on that structure. The electrodes are strained onto the film, by amounts and in cells that can differ between members. An alloy is one ordered arrangement. A stack with an electrode of pure Fe, Co or Ni has collinear spin, and any other has no spin, even if it's magnetic. A barrier is the distance from the Fermi level to the film's band edge, extrapolated to its outermost cations along the straight line of the electrostatic potential at its middle's atoms, whose slope is the field. In a polar (001) fluorite that line is fitted with a tail from each face, which falls to 31% a plane, so its field is the one that the middle would have without the faces' distortions. The effective screening length is ε₀ times the barrier's change on switching, over the displacement field's. A cubic electrode on a perovskite starts from one registry in both polarities, and otherwise each polarity has its own lowest interfaces. A change in their bonding can outweigh the imperfect screening, and reverse the sign. The barriers' changes on switching also miss our mark. Eight are a mean of 0.7 eV (130%) from measured ones, which is worse than guessing no change. SrRuO₃'s screening length on BaTiO₃ is 2.1 and 3.4 times two measured ones. An electrode twice as thick moved two stacks' changes by 0.05 eV (14 and 10%). Faces of nearly the same energy can have very different barriers, and the search can miss a lower one. Between HfO₂, Hf₀.₅Zr₀.₅O₂ and ZrO₂ on one electrode, beyond the usual shift between those films, 30% of the barriers differed by over 0.25 eV (14% of their mean), and the worst by 2.5 eV, which can reverse the change on switching. So such a difference may come from the face that was found, and not from the film or electrode."], "members": [{"member": "AlN", "note": "Its cell has 75 Å², with an electrode strained by up to 3%. It has doubts on a distorted electrode and spin.", "r²SCAN+rVV10": 0.057}, {"member": "GaN", "note": "Its cell has 44 Å², with an electrode strained by up to 2%. It has doubts on a distorted electrode, spin and carriers that may spill into the film in r²SCAN+rVV10.", "r²SCAN+rVV10": 0.056}]}, {"quantity": "the field along the polarisation, in MV/cm", "methods_and_checks": ["Each is a shorted, periodic stack at 0 K, relaxed in r²SCAN+rVV10 in VASP from one domain, with interfaces that the learned potential PET-MAD proposed. The other methods are single points on that structure. The electrodes are strained onto the film, by amounts and in cells that can differ between members. An alloy is one ordered arrangement. A stack with an electrode of pure Fe, Co or Ni has collinear spin, and any other has no spin, even if it's magnetic. A barrier is the distance from the Fermi level to the film's band edge, extrapolated to its outermost cations along the straight line of the electrostatic potential at its middle's atoms, whose slope is the field. In a polar (001) fluorite that line is fitted with a tail from each face, which falls to 31% a plane, so its field is the one that the middle would have without the faces' distortions. A cubic electrode on a perovskite starts from one registry in both polarities, and otherwise each polarity has its own lowest interfaces. A change in their bonding can outweigh the imperfect screening, and reverse the sign. The barriers' changes on switching also miss our mark. Eight are a mean of 0.7 eV (130%) from measured ones, which is worse than guessing no change. SrRuO₃'s screening length on BaTiO₃ is 2.1 and 3.4 times two measured ones. An electrode twice as thick moved two stacks' changes by 0.05 eV (14 and 10%). Faces of nearly the same energy can have very different barriers, and the search can miss a lower one. Between HfO₂, Hf₀.₅Zr₀.₅O₂ and ZrO₂ on one electrode, beyond the usual shift between those films, 30% of the barriers differed by over 0.25 eV (14% of their mean), and the worst by 2.5 eV, which can reverse the change on switching. So such a difference may come from the face that was found, and not from the film or electrode."], "members": [{"member": "AlN", "note": "Its cell has 75 Å², with an electrode strained by up to 3%. It has doubts on a distorted electrode and spin.", "r²SCAN+rVV10": -9.36, "PBEsol": -8.75, "LDA": -8.82, "RPBE": -9.04}, {"member": "GaN", "note": "Its cell has 44 Å², with an electrode strained by up to 2%. It has doubts on a distorted electrode, spin and carriers that may spill into the film in r²SCAN+rVV10.", "r²SCAN+rVV10": -8.75, "PBEsol": -8.1, "LDA": -8.15, "RPBE": -8.26}], "agreement": {"margin": 0.3, "all methods": {"on_each_member's_sign": {"agree": 2, "disagree": 0}, "on_each_pair's_order": {"agree": 1, "disagree": 0}}, "PBEsol against r²SCAN+rVV10": {"on_each_member's_sign": {"agree": 2, "disagree": 0}, "on_each_pair's_order": {"agree": 1, "disagree": 0}, "mean_difference": 0.63, "mean_absolute_difference_as_percent_of_the_mean_size": 7.0, "mean_absolute_difference_in_changes_between_members_as_percent_of_their_mean_size": 6.6}, "LDA against r²SCAN+rVV10": {"on_each_member's_sign": {"agree": 2, "disagree": 0}, "on_each_pair's_order": {"agree": 1, "disagree": 0}, "mean_difference": 0.57, "mean_absolute_difference_as_percent_of_the_mean_size": 6.3, "mean_absolute_difference_in_changes_between_members_as_percent_of_their_mean_size": 9.8}, "RPBE against r²SCAN+rVV10": {"on_each_member's_sign": {"agree": 2, "disagree": 0}, "on_each_pair's_order": {"agree": 1, "disagree": 0}, "mean_difference": 0.405, "mean_absolute_difference_as_percent_of_the_mean_size": 4.5, "mean_absolute_difference_in_changes_between_members_as_percent_of_their_mean_size": 27.9}}}]}